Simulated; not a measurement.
{"formula": "Ni9Zn2Ge", "space_group": "P4/mmm", "property": "electric field gradients and quadrupole couplings", "method": {"name": "r²SCAN", "program": "our DFT code", "known_error": "In our tests on 74 crystals, none a known magnet or with a U, 83 quadrupole couplings lay typically 10% from the measured ones, but small ones can be far off, and in four salts with nearly degenerate d orbitals Fe's Mössbauer splittings were mostly 1.6 to 3 times too large."}, "notes": ["The gradients are for atoms at rest. Vzz is the tensor's principal value of largest size. A coupling is the size of eQVzz/h, for the isotope's tabulated quadrupole moment Q (Stone, IAEA, INDC(NDS)-0833, 2021). A site's number counts its element's sites in the structure's order.", "The gradient at Ni1, Ni2, Ni3 and Ni4 is less sure than the known error says. In our repeats of gradients over 0.3 × 10²¹ V/m² that passed our other checks, our DFT code's and VASP's sizes differed by over a quarter at 17 of 48 sites of Ni and 12 of 44 of Ir, against 4% of all others.", "The gradients are those of the magnetic state, whose order, uneven filling of the orbitals or slight distortion can give a site a gradient or an asymmetry that the structure's symmetry forbids. Where it makes a site's atoms differ, the largest is given. An NQR line leaves out the hyperfine field of that order, which would split it.", "The remaining notes are on the crystal's structure and ground state.", "r²SCAN can give a metal moments that are too large, or that the real one lacks, and can choose the wrong order."], "caution": "Some of these results are doubtful; see the notes after them.", "structure": {"cell": {"a": 3.536, "c": 10.59}, "sites": [["Ni", "1a", 0, 0, 0], ["Ni", "2e", 0, 0.5, 0.5], ["Ni", "2g", 0, 0, 0.3323], ["Ni", "4i", 0, 0.5, 0.1655], ["Zn", "2h", 0.5, 0.5, 0.3341], ["Ge", "1c", 0.5, 0.5, 0]], "relaxed_in": "r²SCAN", "starting_structure": "a calculated one from the Alexandria database"}, "values": {"sites": {"Ni1": {"Vzz_1e21_V_per_m2": -3.34, "asymmetry": 0.0, "isotope": "61Ni", "quadrupole_coupling_size_MHz": 13.1, "highest_NQR_line_MHz": 6.54}, "Ni2": {"Vzz_1e21_V_per_m2": 0.22, "asymmetry": 0.87, "isotope": "61Ni", "quadrupole_coupling_size_MHz": 0.866, "highest_NQR_line_MHz": 0.485}, "Ni3": {"Vzz_1e21_V_per_m2": -0.05, "asymmetry": 0.0, "isotope": "61Ni", "quadrupole_coupling_size_MHz": 0.215, "highest_NQR_line_MHz": 0.107}, "Ni4": {"Vzz_1e21_V_per_m2": -1.93, "asymmetry": 0.12, "isotope": "61Ni", "quadrupole_coupling_size_MHz": 7.57, "highest_NQR_line_MHz": 3.8}, "Zn": {"Vzz_1e21_V_per_m2": 0.28, "asymmetry": 0.0, "Vzz_axis": "along c", "isotope": "67Zn", "quadrupole_coupling_size_MHz": 0.821, "highest_NQR_line_MHz": 0.246}, "Ge": {"Vzz_1e21_V_per_m2": -0.2, "asymmetry": 0.0, "isotope": "73Ge", "quadrupole_coupling_size_MHz": 0.93, "highest_NQR_line_MHz": 0.155}}}, "ground_state": {"method": "r²SCAN", "program": "our DFT code", "energy_above_hull_meV_per_atom": 17, "magnetic_order": "ferromagnetic"}, "notes_on_the_results": {"notes": ["At Ni1, Ni2, Ni3, Ni4 and Ge, a coarser mesh of k-points may change the gradient by up to a quarter, or by 0.04 × 10²¹ V/m² where it is small.", "Where the asymmetry is near 1, Vzz's sign and axis say little."]}, "run_times": {"this_property": ["Our DFT code, r²SCAN single point with electric field gradients, 2 runs (12 atoms, spin-polarised): 33 s (726 k-points) and 56 s (1,352 k-points) on 16 vCPUs (AMD EPYC)."]}}